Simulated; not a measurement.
{"formula": "Sc3Ir2Sn", "space_group": "P4/mmm", "property": "relaxed structure and formation energy", "method": {"name": "r²SCAN", "program": "our DFT code", "known_error": "On alloys and other crystals with few anions or none in our tests, it missed measured formation enthalpies by 0.05 eV per atom and volumes by 1.5% on average. Its competing phases and elements may have used any of our builds. Put on one zero, their energies agreed within 0.13 meV per atom in nine of ten, but about one magnetic run in fifty ended in another state."}, "notes": ["A learned potential took the relaxation's first steps, and DFT finished it. No distortion of lower symmetry was looked for, except any that an order of spins or orbitals brings, so the crystal may be unstable against one.", "The values with spin–orbit coupling rest on a further run, with no atom moved. All the others leave it out. In our tests on six compounds, our DFT code and VASP differed by 0.01 eV per atom on average in the coupling's effect on the formation energy.", "The hull is built from a list of measured and predicted phases of these elements, in the same method. Most of those were relaxed by a learned potential and then loosely by DFT, which in a few left the potential's cell as it was.", "In our tests the cohesive energies of 22 transition metals missed by 0.4 eV per atom on average, and a compound carries its elements' errors in proportion.", "The states at the Fermi level are averaged over about 0.1 eV.", "A label such as Sc1 counts that element's sites, in the structure's order.", "The formation energy is relative to hcp Sc (ferromagnetic in r²SCAN, unlike the real metal; the moments lower that metal by about 40 meV per Sc atom), fcc Ir and grey Sn.", "Our list of phases has no other structure of this formula, so none was compared.", "r²SCAN puts grey tin, the reference for Sn, about 0.1 eV per atom too far below white tin, the metal (against the real difference in Mehl et al., arXiv:2010.07168). So a metal's formation energy can be about 0.1 eV too high for each Sn atom, as our fit to measured intermetallics also finds, with a wide scatter. That changes its energy above the hull only where elemental Sn is a competing phase."], "values": {"formation_energy_eV_per_atom": -0.948, "energy_above_hull_meV_per_atom": 32, "cohesive_energy_eV_per_atom": 5.88, "band_gap_eV": 0.0, "states_at_fermi_level_per_eV_per_atom": 0.32, "unenhanced_sommerfeld_coefficient_mJ_per_K2_per_mol_of_atoms": 0.76, "density_g_per_cm3": 9.41, "volume_Å3_per_atom": 18.76, "magnetic_order": "none", "formation_energy_with_spin_orbit_eV_per_atom": -0.935, "band_gap_with_spin_orbit_eV": 0.0, "states_at_fermi_level_with_spin_orbit_per_eV_per_atom": 0.32, "dimensions_of_bonding": 3, "is_polar": false, "nearest_neighbours_Å": {"Sc–Ir": 2.76, "Sn–Sn": 3.14}, "neighbours": {"Sc1": "8 Ir at 2.80 Å and 6 Sc (4 at 3.14 and 2 at 3.35 Å)", "Sc2": "4 Ir at 2.76 Å, 5 Sc (4 at 3.14 and 1 at 3.35 Å) and 4 Sn at 3.24 Å", "Ir": "8 Sc (4 at 2.76 and 4 at 2.80 Å) and 4 Ir at 3.14 Å", "Sn": "4 Sn at 3.14 Å and 8 Sc at 3.24 Å [cuboctahedron]"}, "lowest_mixture_of_other_formulas": [{"formula": "ScIr", "space_group": "Pm-3m", "share_of_atoms": 0.611, "formation_energy_eV_per_atom": -1.122, "structure_is_from": "the Materials Project"}, {"formula": "Sc6Sn5", "space_group": "Ibam", "share_of_atoms": 0.306, "formation_energy_eV_per_atom": -0.729, "structure_is_from": "the Materials Project"}, {"formula": "ScIrSn", "space_group": "P-62m", "share_of_atoms": 0.083, "formation_energy_eV_per_atom": -0.862, "structure_is_by_analogy": true}], "energy_above_that_mixture_meV_per_atom": 32}, "structure": {"cell": {"a": 3.138, "c": 11.426}, "sites": [["Sc", "1a", 0, 0, 0], ["Sc", "2g", 0, 0, 0.2933], ["Ir", "2h", 0.5, 0.5, 0.1498], ["Sn", "1d", 0.5, 0.5, 0.5]], "relaxed_in": "r²SCAN", "before_relaxation": {"source": "a calculated one from the Alexandria database", "space_group": "P4/mmm", "cell": {"a": 3.149, "c": 11.489}, "sites": [["Sc", "1a", 0, 0, 0], ["Sc", "2g", 0, 0, 0.2935], ["Ir", "2h", 0.5, 0.5, 0.1501], ["Sn", "1d", 0.5, 0.5, 0.5]]}}, "notes_on_the_results": {"notes": ["The relaxed crystal is itself among the listed phases, one from Alexandria.", "No lower state came from starting with parallel spins."]}, "run_times": {"relaxation_and_ground_state": ["The learned potential PET-MAD, first guess at the structure, which DFT may not use (6 atoms): 9 s on 4 vCPUs (AMD EPYC).", "Our DFT code, r²SCAN single point, 5 runs (6 atoms): from 7 s (363 k-points, light settings) to 16 s (726 k-points) on 4 vCPUs (AMD EPYC), summing to 60 s.", "Our DFT code, r²SCAN relaxation (6 atoms, 324 k-points, 5 steps): 17 s on 4 vCPUs (AMD EPYC).", "Our DFT code, r²SCAN relaxation (6 atoms, 726 k-points, 4 steps): 8 s on 16 vCPUs (AMD EPYC).", "Our DFT code, r²SCAN single point with band energies (6 atoms, 392 k-points, bands at 196 k-points): 20 s on 4 vCPUs (AMD EPYC).", "Our DFT code, r²SCAN single point with density of states (6 atoms, 243 k-points, 1,944-point k-mesh for the density of states): 13 s on 4 vCPUs (AMD EPYC).", "Our DFT code, r²SCAN+SOC single point with density of states (6 atoms, 243 k-points, 1,944-point k-mesh for the density of states): 16 s on 16 vCPUs (AMD EPYC).", "Together these used 14 vCPU-minutes."]}}